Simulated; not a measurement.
{"formula": "RbNaF2", "space_group": "P4/nmm", "property": "spin–orbit splittings at the band edges", "method": {"name": "r²SCAN with spin–orbit coupling", "program": "dft", "known_error": "In our tests on 11 semiconductors with no atom heavier than tellurium, r²SCAN's split-off energies were typically 5% under the measured ones (in Carrier and Wei, arXiv:cond-mat/0403409), while its gaps are usually too narrow, and its spin splittings have had only one test against measurement (Sakano et al., arXiv:1205.3005)."}, "notes": ["The bands, and so the gap, were made self-consistent with spin–orbit coupling, with no atom moved.", "The crystal has an inversion, which with time reversal keeps every level twofold, so no band's spins are split.", "The remaining notes are on the crystal's structure and ground state.", "The gap of a halide in r²SCAN is typically 25 to 35% too narrow, by our tests."], "structure": {"origin_choice": 2, "cell": {"a": 4.169, "c": 8.23}, "sites": [["Rb", "2c", 0.25, 0.25, 0.3216], ["Na", "2c", 0.25, 0.25, 0.9151], ["F", "2a", 0.75, 0.25, 0], ["F", "2c", 0.25, 0.25, 0.6505]], "relaxed_in": "r²SCAN", "starting_structure": "a calculated one from the Alexandria database"}, "values": {"r²SCAN_gap_without_the_coupling_eV": 6.46, "r²SCAN_gap_with_the_coupling_eV": 6.45, "valence_top_at": "Z", "conduction_bottom_at": "Γ", "valence_spin_splitting_meV": 0, "valence_spin_splitting_coefficient_α_eV_Å": 0, "conduction_spin_splitting_meV": 0, "conduction_spin_splitting_coefficient_α_eV_Å": 0}, "ground_state": {"method": "r²SCAN", "program": "dft", "energy_above_hull_meV_per_atom": 46, "magnetic_order": "none"}, "notes_on_the_results": {"notes": ["Without the coupling, neither edge is a threefold level that lies clear of the other bands, so no split-off energy is given."]}, "run_times": {"this_property": ["r²SCAN+SOC single point with band energies (8 atoms, 64 k-points, with a search for the band edges over many further k-points): 3 s on 16 vCPUs (AMD EPYC)."]}}